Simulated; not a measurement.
{"formula": "SrCN2", "space_group": "Pnma", "property": "doping limits", "method": {"name": "r²SCAN supercells of the charged native defects, at one k-point, corrected for their size, and set against HSE06's band edges", "program": "VASP 6.6.1, with our DFT code for the band edges and the permittivity, and pydefect 0.10.1 for the correction", "known_error": "Where two crystals' limits differed by 0.75 eV or more, the one with the lower value had reached the higher measured carrier density in 26 of 26 p-type pairs, mostly against three oxides, and 36 of 47 n-type ones, and in wide gaps the limits can be too hopeful by 0.7 eV or more."}, "notes": ["The limits are from vacancies of Sr, C and N; the vacancy of a whole CN₂ ion; interstitial Sr, C and N; the antisites N on Sr, N on C, Sr on N and C on N. Net charges are in brackets, with any spin. With its electrons paired, each is taken at its usual charges, or, if it has none, at growing charges of both signs, up to one that is too great for it, and beyond 4 only as far as its ions' full charges lead. Unpaired electrons are tried where one of those states has a level for them. A listed state needn't be the defect's stable one anywhere in the gap, and at a high charge may include carriers that the host traps beside it. No molecular ion was calculated as an interstitial. The supercell has 64 atoms, and its images lie 9.6 Å apart. There, at one mean-value k-point, away from Γ, VASP relaxed 78 defect structures with PBEsol, and then, with r²SCAN, each defect's best at each charge that it held. A relaxation stops, often at its first step in the second functional, once it is predicted to gain under 4 meV more in the first or 8 meV in the second, and that gain is counted. One that runs out of steps may have up to 50 meV left. The size correction (after Kumagai and Oba) uses a static permittivity of 6.3 to 8.7 by axis.", "A limit is the Fermi level at which the first of these native defects costs nothing, and says nothing of whether a dopant dissolves or is shallow.", "Aligned by the mean electrostatic potential, HSE06's valence-band top lies 0.51 eV below r²SCAN's, and its conduction-band bottom 0.30 eV above r²SCAN's, whose gap is 4.02 eV with the supercell's settings. HSE06 can make a gap this wide too narrow, and both limits too hopeful. In our tests the limits were up to 0.7 eV too hopeful in main-group oxides and nitrides, and the gaps fell shortest in salts, while those of titanates and a tantalate were about right. The chemical potentials are bounded by the crystal's competing phases, calculated in our DFT code with r²SCAN at 0 K, and by N₂ at 1000 K and 1 bar, with free energies from CODATA and the NIST-JANAF tables. Any lower form of its own formula is ignored.", "The remaining notes are on the crystal's structure and ground state.", "The gap in r²SCAN is typically 20 to 30% too narrow, by our tests."], "values": {"host_band_gap_eV": 4.84, "p_type_limit_above_valence_band_eV": null, "n_type_limit_below_conduction_band_eV": null, "growth_for_these_limits": "the best for each doping"}, "structure": {"cell": {"a": 12.448, "b": 3.966, "c": 5.401}, "sites": [["Sr", "4c", 0.1308, 0.25, 0.1131], ["C", "4c", 0.377, 0.25, 0.1143], ["N", "4c", 0.3274, 0.25, 0.9168], ["N", "4c", 0.4234, 0.25, 0.3151]], "relaxed_in": "r²SCAN", "starting_structure": "a calculated one from the Materials Project"}, "ground_state": {"method": "r²SCAN", "program": "our DFT code", "energy_above_hull_meV_per_atom": 0, "magnetic_order": "none"}, "notes_on_the_results": {"notes": ["p-type limit: not settled, since the atoms didn't settle around one form of interstitial Sr (2+), which might pin first. The structures that did settle put it at 1.37 eV or more, counted from the valence-band top into the gap. With the Fermi level at that value, the N vacancy (+) costs nothing. This is with chemical potentials, counted from the elements at 0 K, of −1.87 eV for Sr, 0.00 eV for C and −1.03 eV for N, in equilibrium with elemental C and N₂ gas at 1000 K and 1 bar.", "In that growth, with the Fermi level at the valence-band top, the formation energies, in the order in which the donors would pin it, are −1.37 eV for the N vacancy (+), −2.60 eV for the CN₂ vacancy (2+), −1.66 eV for interstitial Sr (2+), −2.06 eV for Sr on N (3+), −0.52 eV for the CN₂ vacancy (+, spin 1/2), −0.22 eV for Sr on N (2+, spin 1/2), 1.41 eV for interstitial C (4+), 2.76 eV for interstitial C (3+, spin 1/2), 0.95 eV for N on C (+), 1.27 eV for interstitial Sr (+, spin 1/2), 3.92 eV for interstitial N (3+), 3.49 eV for interstitial N (2+, spin 1/2), 2.84 eV for Sr on N (+, spin 1), 9.15 eV for N on Sr (3+), 4.24 eV for interstitial N (+), 8.52 eV for N on Sr (2+, spin 1/2) and 8.02 eV for N on Sr (+). Where a defect costs more at a greater charge, by these energies it never takes that charge with the Fermi level in the gap. For a lower form of interstitial N (+) there is only a rough estimate from PBEsol, by which it would pin the Fermi level later. Around the N vacancy (+), its nearest C (at first 1.23 Å away) moves about 0.4 Å inwards.", "n-type limit: not settled, since the whole cell rearranged around the C vacancy (4−), which might pin first. The structures that did settle put it at −0.21 eV or more, counted from the conduction-band bottom into the gap. Only with the Fermi level at that value would interstitial N (3−) and C on N (−) cost nothing. This is with chemical potentials, counted from the elements at 0 K, of −0.28 eV for Sr, −0.68 eV for C and −1.48 eV for N, in equilibrium with solid Sr₂N from the Materials Project.", "In that growth, with the Fermi level at the conduction-band bottom, the formation energies, in the order in which the acceptors would pin it, are 0.64 eV for interstitial N (3−), 0.21 eV for C on N (−), 0.52 eV for the Sr vacancy (2−), 1.29 eV for interstitial N (2−, spin 1/2), 1.41 eV for the N vacancy (2−, spin 1/2), 2.23 eV for the N vacancy (3−), 4.47 eV for N on Sr (5−), 3.83 eV for N on Sr (4−, spin 1/2), 1.37 eV for the N vacancy (−, spin 1), 4.29 eV for N on Sr (3−), 3.23 eV for Sr on N (2−, spin 1/2), 2.51 eV for interstitial N (−), 5.48 eV for N on Sr (2−, spin 1/2), 3.45 eV for Sr on N (−, spin 1), 4.08 eV for the Sr vacancy (−, spin 1/2) and 8.81 eV for N on Sr (−). Where a defect costs more at a greater charge, by these energies it never takes that charge with the Fermi level in the gap. For a lower form of N on Sr (−) and Sr on N (3−) there is only a rough estimate from PBEsol, by which each would pin the Fermi level later. Interstitial N (3−) has 1 C at 1.37 Å.", "The N vacancy (3+), the N vacancy (2+), Sr on N (5+) and Sr on N (4+) are left out, since each doesn't hold that charge here, and takes electrons from the valence band or from distant atoms. Whether a defect holds a charge was tested only in PBEsol or r²SCAN, so a state that is left out might be held with the Fermi level between r²SCAN's band edge and HSE06's."]}, "run_times": {"this_property": ["Our DFT code, r²SCAN single point (16 atoms, 40 k-points): 4 s on 4 vCPUs (Intel Xeon 6975P-C).", "Our DFT code, HSE06 single point with band energies (16 atoms, 30 k-points, bands at 4 k-points): 36 s on 16 vCPUs (AMD EPYC).", "Our DFT code, r²SCAN single point with band energies (16 atoms, 72 k-points, bands at 4 k-points): 8 s on 4 vCPUs (AMD EPYC 9R45).", "Our DFT code, r²SCAN DFPT Γ-point phonons, permittivity and Born charges with their ground state (16 atoms, 40 k-points, further k-points of its own for the field's response): 26 s on 16 vCPUs (AMD EPYC).", "pydefect, finite-size charge corrections, 117 runs: 2 to 3 s each on 4 vCPUs (AMD EPYC), summing to 4.3 min.", "Our DFT code, r²SCAN DFPT permittivity and Born charges with their ground state (16 atoms, 40 k-points, further k-points of its own for the field's response): 11 s on 16 vCPUs (AMD EPYC).", "Our DFT code, RPA@r²SCAN dielectric matrix at one q-point with its ground state (16 atoms, 4 k-points, 1,112 empty bands, 150 eV screening cutoff): 50 s on 16 vCPUs (Intel Xeon).", "Our DFT code, DD-RSH-CAM single point (16 atoms, 30 k-points): 90 s on 16 vCPUs (Intel Xeon).", "Our DFT code, DD-RSH-CAM's screened stand-in single point with band energies (16 atoms, 30 k-points, bands at 4 k-points): 71 s on 16 vCPUs (Intel Xeon).", "Its runs, timed or not, include those on the perfect crystal, and any on an element, but not those behind its hull of competing phases."]}}